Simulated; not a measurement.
{"formula": "In2O3", "space_group": "Ia-3", "property": "relaxed structure and ground state", "method": {"name": "AM05", "program": "VASP 6.6.1", "in_general": "The crystal is relaxed with density functional theory in VASP, a plane-wave PAW code, using AM05, a GGA functional, with spin. DFT starts from a learned potential's guess (PET-MAD or PET-OMat) where that lies near the starting structure, and from the starting structure too where the guess goes far. A few collinear magnetic orders are tried wherever a moment survives, and the relaxation keeps the starting symmetry unless such an order lowers it. All this is at 0 K, for perfectly ordered crystals, without zero-point energy, spin–orbit coupling, a Hubbard U or long-range dispersion forces. VASP gives the energies, forces and stresses, and our own optimiser moves the atoms and the cell, with the stress corrected for the finite cutoff."}, "structure": {"cell": {"a": 10.167}, "sites": [["In", "8a", 0, 0, 0], ["In", "24d", 0.2843, 0, 0.25], ["O", "48e", 0.0954, 0.1398, 0.6324]], "relaxed_in": "AM05", "starting_structure": "a measured one from the Crystallography Open Database", "before_relaxation": {"space_group": "Ia-3", "cell": {"a": 10.117}, "sites": [["In", "8a", 0, 0, 0], ["In", "24d", 0.2837, 0, 0.25], ["O", "48e", 0.0942, 0.1412, 0.6296]]}}, "values": {"volume_Å3_per_atom": 13.14, "density_g_per_cm3": 7.02, "band_gap_eV": 1.13, "least_direct_gap_eV": 1.13, "magnetic_order": "none"}, "measured": ["Measured at an unlisted temperature: a = 10.117 Å (Marezio, Acta Crystallographica, 1966; COD 2310009). The relaxed volume is 1.5% larger. In the measured cell, the relaxed fractional coordinates put every atom within 0.04 Å of its measured place."], "notes_on_the_results": {"notes": ["Relaxed In₂O₃: space group Ia-3, 40 atoms in the primitive cell, 13.14 Å³ per atom, 7.02 g/cm³", "Neighbours: In1 has 6 O at 2.18 Å [InO₆ octahedron, angles 81 to 99°]. In2 has 6 O (2 at 2.14, 2 at 2.21 and 2 at 2.22 Å). O has 4 In at 2.14 to 2.22 Å. The shortest In–In distance is 3.36 Å.", "Elemental O couldn't be calculated in AM05, so there is no formation energy.", "Magnetism: no moments survive from a start with parallel spins.", "Band gap (AM05): 1.13 eV, direct, at Γ."]}, "run_times": {"this_calculation": ["The learned potential PET-MAD, first guess at the structure, which DFT may not use (40 atoms): 16 s on 4 vCPUs (Intel Xeon).", "VASP, AM05 single point, 2 runs (40 atoms): 2.6 min (4×4×4 k-mesh) and 2.7 min (3×3×3 k-mesh, spin-polarised, light settings) on 32 vCPUs (Intel Xeon).", "The learned potential PET-OMat, finite-difference Hessian to precondition DFT's relaxation (40 atoms): 17 s on 4 vCPUs (Intel Xeon).", "VASP, AM05 relaxation (40 atoms, 3×3×3 k-mesh, 4 steps): 5.3 min on 32 vCPUs (Intel Xeon).", "VASP, AM05 single point with band energies (40 atoms, 3×3×3 k-mesh, bands at 27 k-points): 13 min on 32 vCPUs (Intel Xeon).", "Together these used 12 vCPU-hours."]}}